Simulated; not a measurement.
{"formula": "CuAu2F6", "space_group": "C2/c", "property": "lattice thermal conductivity", "of": {"temperature_K": 300}, "method": {"name": "harmonic phonons by finite displacements in r²SCAN", "program": "Our DFT code for the forces and phonopy 4.13 for the interpolation, with our own scripts for the force constants and sums", "known_error": "In our tests of r²SCAN, 11 of 136 crystals with a measured structure had an imaginary mode, and in 7 crystals whose lowest mode was at 20i to 73i cm⁻¹, VASP's lay within 9 cm⁻¹ of it."}, "notes": ["The values leave out spin–orbit coupling.", "The remaining notes are on the crystal's structure and ground state.", "r²SCAN can choose the wrong magnetic order, or give one to a crystal that really has none."], "caution": "Some of these results are doubtful; see the notes after them.", "values": {"conductivity_W_per_m_K": null}, "structure": {"cell": {"a": 9.628, "b": 10.888, "c": 5.513, "beta": 114.1}, "sites": [["Cu", "4e", 0, 0.071, 0.25], ["Au", "8f", 0.1371, 0.3906, 0.2782], ["F", "8f", 0.1144, 0.0705, 0.6222], ["F", "8f", 0.1356, 0.2118, 0.2289], ["F", "8f", 0.1469, 0.4335, 0.8212]], "relaxed_in": "r²SCAN", "starting_structure": "a calculated one from the Alexandria database"}, "ground_state": {"method": "r²SCAN", "program": "our DFT code", "energy_above_hull_meV_per_atom": 76, "magnetic_order": "antiferromagnetic"}, "notes_on_the_results": {"notes": ["No conductivity was calculated, since the Boltzmann equation needs every phonon to be real.", "There are imaginary modes at 3 of the 6 wavevectors that were calculated. The lowest calculated mode is 40i cm⁻¹ at Γ. It has 42% of its kinetic energy on Au, 36% on F and 22% on Cu. F moves furthest. So the crystal would distort at 0 K, unless zero-point motion prevents it. Heat can make such a structure stable, which harmonic phonons can't show.", "The remaining notes are on the crystal's structure and ground state.", "Without a U, the gap in r²SCAN of a compound with moments on an open d shell can be several times too narrow."]}, "run_times": {"this_property": ["Our DFT code, r²SCAN single point, 125 runs (spin-polarised): from 16 s (18 atoms, 96 k-points) to 3.9 min (36 atoms, 48 k-points) on 16 vCPUs, summing to 2.4 h.", "Our DFT code, PBEsol+U single point, 4 runs (18 atoms, spin-polarised): from 17 s (24 k-points, light settings) to 41 s (36 k-points) on 4 vCPUs (Intel Xeon), summing to 1.7 min.", "Our DFT code, PBEsol+U single point (18 atoms, 168 k-points, spin-polarised): 43 s on 16 vCPUs (Intel Xeon).", "Our DFT code, PBEsol+U search for the lowest filling of the orbitals, 2 runs (18 atoms, 12 k-points, spin-polarised, light settings): 22 to 56 s each on 4 vCPUs (Intel Xeon).", "Our DFT code, PBEsol+U relaxation (18 atoms, 36 k-points, spin-polarised, 7 steps): 32 s on 16 vCPUs (Intel Xeon).", "Our DFT code, PBEsol+U single point with band energies, 2 runs (18 atoms, 168 k-points, spin-polarised): 25 s (bands at 65 k-points) and 43 s (bands at 35 k-points) on 16 vCPUs.", "Our DFT code, PBEsol+U DFPT permittivity and Born charges with their ground state (18 atoms, 90 k-points, further k-points of its own for the field's response, spin-polarised): 64 s on 16 vCPUs (AMD EPYC).", "phonopy, phonon spectrum and thermal properties from given force constants (18 atoms): 8 s on 4 vCPUs (AMD EPYC).", "phonopy, phonon density of states from given force constants (18 atoms): 4 s on 4 vCPUs (AMD EPYC).", "Together these used 39 vCPU-hours."]}}